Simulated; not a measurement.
{"material": "amorphous Si₂N₂O", "defect": "Ru in place of Si", "method": "These results are calculated by density functional theory, in the hybrid HSE06 unless a key names another functional. The film is modelled by 6 periodic cells, with no surface, which were chosen from 32 for a low energy, a wide gap and few dangling bonds. First the learned potential PET-MAD-S 1.6 quenched 1 from the melt at about 60 K/ps, with springs to keep hot anions from pairing; learned NEP potentials quenched 5 from the melt at about 4 K/ps and a chosen density, with springs against gas molecules, and the learned PET-MAD-S 1.6 annealed those. r²SCAN then aged each by keeping whichever of over 100 local disturbances lowered it, and r²SCAN+rVV10 relaxed it to zero stress. Plain r²SCAN then relaxed its atoms once more. Each site is a random Si atom of a cell. The film only relaxes about the defect, and isn't melted or annealed with it, so an impurity that was there during growth may be bonded otherwise. Our plane-wave PAW DFT code relaxed each charge at fixed volume and spin, first in r²SCAN (500 eV) from distorted starts and from the neighbouring charges' structures, and then in HSE06 (450 eV) from the best of those, at the k-point (¼, ¼, ¼), with Γ too for the band edges. Spin–orbit coupling and zero-point motion are left out. Charged cells have Kumagai and Oba's correction, and vertical levels that of Gake et al., both in our own code, with the film's dielectric constants from perturbation theory in r²SCAN, at Γ in one to three of its cells.", "known_error": "In our tests, mostly on vacancies, H and main-group guests in oxides and nitrides, a site's thermodynamic level in HSE06 moved by 0.05 eV in VASP at the same structures (root mean square), by 0.2 in a cell four times as large, and by 0.2 with 60% more starts, which moved a mean of six sites by 0.1. Most hardly moved, and a few by 1 eV or more. Those starts moved HSE06's vertical levels by 0.4 eV, and formation energies in both HSE06 and r²SCAN by 0.2, apart from two sites in Si₃N₄. Where we compared them, HSE06's gaps of such cells lay from about 1.5 eV under measured ones (SiO₂ and AlN) to about 1 over (Nb₂O₅), so whether a level near an edge is in a real film's gap isn't settled.", "check_against_measurements": "We found no measured level of an identified defect in an amorphous nitride. In HSE06, eleven vertical levels in amorphous oxides were 0.9 eV from measured absorption, photoemission and detrapping energies (root mean square), which misses our bar of 0.6, though an absorption also has the attraction that these leave out. The error in a change was 1.2 eV, against 2.1 for predicting none. HSE06's thermodynamic levels in two silicate glasses failed against redox potentials in melts: under 80% of pairs were in order, and changes were worse than predicting none. A melt compensates each charge and these cells don't, and the errors follow the defect's charge, by about 1 eV for each unit.", "definitions": "A level is the Fermi level at which two relaxed charges are equal in energy, whatever barrier lies between them. A vertical level keeps the atoms of its first charge, and has no attraction between electron and hole. Each method's edges are its own highest filled and lowest empty levels of the same cell with nothing added. They can be tail states, and they and the film's own traps can lie on the miscoordinated atoms that a fast quench leaves. U is the level at which a charge gains an electron less that at which it loses one. It is given only at sites where every carrier is on or beside the defect, and the spin on the Ru changes in both steps with no bond between anions made or broken, so its mean needn't be the difference of the mean levels. A carrier counts as spread if under about half of it lies in a sphere of 15 atoms' volume. So small a cell can't hold a shallow, hydrogen-like state. A state with no unpaired electron is spin-restricted. Each method has its own state of each charge, which is the lowest that it found, except that one with a spread carrier has to be 0.7 eV lower to count, and one with a carrier trapped elsewhere 0.5 eV. Charges that weren't tried can be lower, as the film itself can trap further carriers. A bond is any contact within 0.45 Å of the covalent radii's sum that no third atom bridges at over 80°. Formation energies have the Fermi level at the method's own valence edge, and exchange atoms with hcp Ru and Si. They leave out what the glass itself gained, where undoing the defect shows a gain. If the Ru held all the change, its formal valence would be the charge plus 4.", "charges_tried": ["+2", "+1", "0", "−1", "−2"], "sites": 6, "levels": [{"charges": "+2/+1", "above_valence_edge_in_hse06_ev": {"mean": -0.25, "standard_deviation": 0.4, "sites": 6}, "below_conduction_edge_in_hse06_ev": {"mean": 4.93, "standard_deviation": 0.59, "sites": 6}, "above_valence_edge_by_site_in_hse06_ev": [-0.4, -0.44, 0.0, -0.59, -0.51, 0.45], "above_valence_edge_where_all_carriers_are_on_or_beside_the_defect_in_hse06_ev": {"mean": -0.48, "standard_deviation": 0.08, "sites": 4}, "above_valence_edge_in_r2scan_ev": {"mean": -0.63, "standard_deviation": 0.25, "sites": 6}, "notes_on_hse06": ["At 5 of the 6 sites it lies below the valence edge, so charge +2 is at best metastable.", "At 2 of the 6 sites a carrier lies mainly on the film's atoms beyond the defect's first neighbours at charge +2, in a trap that the film has anyway or that the defect made."]}, {"charges": "+1/0", "above_valence_edge_in_hse06_ev": {"mean": 0.92, "standard_deviation": 0.47, "sites": 6}, "below_conduction_edge_in_hse06_ev": {"mean": 3.76, "standard_deviation": 0.31, "sites": 6}, "above_valence_edge_by_site_in_hse06_ev": [1.19, 1.18, 0.04, 0.96, 1.36, 0.82], "above_valence_edge_in_r2scan_ev": {"mean": 0.54, "standard_deviation": 0.43, "sites": 6}}, {"charges": "0/−1", "above_valence_edge_in_hse06_ev": {"mean": 2.1, "standard_deviation": 0.45, "sites": 6}, "below_conduction_edge_in_hse06_ev": {"mean": 2.59, "standard_deviation": 0.26, "sites": 6}, "above_valence_edge_by_site_in_hse06_ev": [2.63, 2.32, 1.38, 2.2, 1.76, 2.28], "above_valence_edge_in_r2scan_ev": {"mean": 1.59, "standard_deviation": 0.41, "sites": 6}}, {"charges": "−1/−2", "above_valence_edge_in_hse06_ev": {"mean": 3.6, "standard_deviation": 0.48, "sites": 6}, "below_conduction_edge_in_hse06_ev": {"mean": 1.08, "standard_deviation": 0.34, "sites": 6}, "above_valence_edge_by_site_in_hse06_ev": [4.24, 3.27, 3.1, 3.71, 3.21, 4.09], "above_valence_edge_in_r2scan_ev": {"mean": 3.04, "standard_deviation": 0.48, "sites": 6}}], "vertical_levels": [{"from_charge": "+2", "to_charge": "+1", "above_valence_edge_in_hse06_ev": {"mean": 0.24, "standard_deviation": 0.1, "sites": 4}, "below_conduction_edge_in_hse06_ev": {"mean": 4.57, "standard_deviation": 0.24, "sites": 4}, "above_valence_edge_by_site_in_hse06_ev": [0.27, 0.21, null, 0.13, 0.37, null], "notes_on_hse06": ["At 2 of the 6 sites there is no value, as a carrier lay away from the defect, the orbital nearest the gap wasn't the defect's, the changed state wasn't found on it, or a calculation failed. The mean leaves such sites out."]}, {"from_charge": "+1", "to_charge": "+2", "above_valence_edge_in_hse06_ev": {"mean": -1.13, "sites": 1}, "below_conduction_edge_in_hse06_ev": {"mean": 5.75, "sites": 1}, "above_valence_edge_by_site_in_hse06_ev": [null, -1.13, null, null, null, null], "notes_on_hse06": ["At 5 of the 6 sites there is no value, as a carrier lay away from the defect, the orbital nearest the gap wasn't the defect's, the changed state wasn't found on it, or a calculation failed. The mean leaves such sites out.", "At 1 of the 6 sites it lies within the valence band."]}, {"from_charge": "+1", "to_charge": "0", "above_valence_edge_in_hse06_ev": {"mean": 1.68, "standard_deviation": 0.5, "sites": 6}, "below_conduction_edge_in_hse06_ev": {"mean": 3.0, "standard_deviation": 0.35, "sites": 6}, "above_valence_edge_by_site_in_hse06_ev": [1.94, 1.95, 0.81, 1.68, 2.22, 1.48]}, {"from_charge": "0", "to_charge": "+1", "above_valence_edge_in_hse06_ev": {"mean": 0.33, "standard_deviation": 0.13, "sites": 4}, "below_conduction_edge_in_hse06_ev": {"mean": 4.46, "standard_deviation": 0.2, "sites": 4}, "above_valence_edge_by_site_in_hse06_ev": [0.45, 0.42, null, 0.27, null, 0.16], "notes_on_hse06": ["At 2 of the 6 sites there is no value, as a carrier lay away from the defect, the orbital nearest the gap wasn't the defect's, the changed state wasn't found on it, or a calculation failed. The mean leaves such sites out."]}, {"from_charge": "0", "to_charge": "−1", "above_valence_edge_in_hse06_ev": {"mean": 3.21, "standard_deviation": 0.64, "sites": 6}, "below_conduction_edge_in_hse06_ev": {"mean": 1.48, "standard_deviation": 0.5, "sites": 6}, "above_valence_edge_by_site_in_hse06_ev": [3.77, 3.93, 2.32, 3.38, 2.59, 3.24]}, {"from_charge": "−1", "to_charge": "0", "above_valence_edge_in_hse06_ev": {"mean": 1.19, "standard_deviation": 0.46, "sites": 6}, "below_conduction_edge_in_hse06_ev": {"mean": 3.5, "standard_deviation": 0.23, "sites": 6}, "above_valence_edge_by_site_in_hse06_ev": [1.89, 1.1, 0.5, 1.29, 0.95, 1.4]}, {"from_charge": "−1", "to_charge": "−2", "above_valence_edge_in_hse06_ev": {"mean": 4.48, "standard_deviation": 0.43, "sites": 6}, "below_conduction_edge_in_hse06_ev": {"mean": 0.21, "standard_deviation": 0.28, "sites": 6}, "above_valence_edge_by_site_in_hse06_ev": [5.07, 4.24, 3.95, 4.52, 4.18, 4.88], "notes_on_hse06": ["At 1 of the 6 sites it lies within the conduction band."]}, {"from_charge": "−2", "to_charge": "−1", "above_valence_edge_in_hse06_ev": {"mean": 2.76, "standard_deviation": 0.51, "sites": 6}, "below_conduction_edge_in_hse06_ev": {"mean": 1.92, "standard_deviation": 0.41, "sites": 6}, "above_valence_edge_by_site_in_hse06_ev": [3.38, 2.41, 2.37, 2.91, 2.22, 3.31]}], "u_by_charge_in_hse06_ev": {"+1": {"mean": 1.66, "standard_deviation": 0.15, "sites": 4}, "0": {"mean": 1.17, "standard_deviation": 0.4, "sites": 6}, "−1": {"mean": 1.5, "standard_deviation": 0.3, "sites": 6}}, "states_in_hse06": [{"charge": "+2", "sites_by_where_its_carriers_lie": {"on or beside the defect": 4, "some trapped elsewhere in the film": 2}, "sites_where_it_is_the_lowest_of_the_charges_tried_somewhere_in_the_gap": 1, "sites_by_unpaired_electrons": {"2": 4, "0": 2}, "sites_by_element_with_most_spin": {"Ru": 2, "N": 2}, "the_guests_spin_and_bonds_are_of": "the 4 of these sites with no carrier elsewhere", "spin_on_the_added_Ru_where_the_state_has_unpaired_electrons": {"mean": 1.05, "standard_deviation": 0.01, "sites": 2}, "bonds_of_the_added_Ru": {"N": {"mean_number": 3.2, "mean_length_angstrom": 1.88}, "O": {"mean_number": 1.8, "mean_length_angstrom": 2.03}}, "formation_energy_in_r2scan_ev": {"mean": 5.96, "standard_deviation": 1.02, "sites": 6}}, {"charge": "+1", "sites_by_where_its_carriers_lie": {"on or beside the defect": 6}, "sites_where_it_is_the_lowest_of_the_charges_tried_somewhere_in_the_gap": 6, "sites_by_unpaired_electrons": {"1": 6}, "sites_by_element_with_most_spin": {"Ru": 5, "N": 1}, "spin_on_the_added_Ru_where_the_state_has_unpaired_electrons": {"mean": 0.54, "standard_deviation": 0.08, "sites": 6}, "bonds_of_the_added_Ru": {"N": {"mean_number": 3.2, "mean_length_angstrom": 1.89}, "O": {"mean_number": 1.5, "mean_length_angstrom": 2.02}}, "formation_energy_in_r2scan_ev": {"mean": 5.33, "standard_deviation": 1.09, "sites": 6}}, {"charge": "0", "sites_by_where_its_carriers_lie": {"on or beside the defect": 6}, "sites_where_it_is_the_lowest_of_the_charges_tried_somewhere_in_the_gap": 6, "sites_by_unpaired_electrons": {"0": 5, "2": 1}, "sites_by_element_with_most_spin": {"Ru": 1}, "spin_on_the_added_Ru_where_the_state_has_unpaired_electrons": {"mean": 1.33, "sites": 1}, "bonds_of_the_added_Ru": {"N": {"mean_number": 3.2, "mean_length_angstrom": 1.93}, "O": {"mean_number": 1.7, "mean_length_angstrom": 2.08}}, "formation_energy_in_r2scan_ev": {"mean": 5.87, "standard_deviation": 0.82, "sites": 6}}, {"charge": "−1", "sites_by_where_its_carriers_lie": {"on or beside the defect": 6}, "sites_where_it_is_the_lowest_of_the_charges_tried_somewhere_in_the_gap": 6, "sites_by_unpaired_electrons": {"1": 5, "3": 1}, "sites_by_element_with_most_spin": {"Ru": 6}, "spin_on_the_added_Ru_where_the_state_has_unpaired_electrons": {"mean": 0.97, "standard_deviation": 0.61, "sites": 6}, "bonds_of_the_added_Ru": {"N": {"mean_number": 3.2, "mean_length_angstrom": 2.0}, "O": {"mean_number": 1.7, "mean_length_angstrom": 2.13}, "Si": {"mean_number": 0.2, "mean_length_angstrom": 2.3}}, "formation_energy_in_r2scan_ev": {"mean": 7.46, "standard_deviation": 0.98, "sites": 6}}, {"charge": "−2", "sites_by_where_its_carriers_lie": {"on or beside the defect": 6}, "sites_where_it_is_the_lowest_of_the_charges_tried_somewhere_in_the_gap": 6, "sites_by_unpaired_electrons": {"0": 4, "2": 2}, "sites_by_element_with_most_spin": {"Ru": 2}, "spin_on_the_added_Ru_where_the_state_has_unpaired_electrons": {"mean": 1.53, "standard_deviation": 0.06, "sites": 2}, "bonds_of_the_added_Ru": {"N": {"mean_number": 3.3, "mean_length_angstrom": 2.08}, "O": {"mean_number": 1.5, "mean_length_angstrom": 2.14}, "Si": {"mean_number": 0.2, "mean_length_angstrom": 2.19}}, "formation_energy_in_r2scan_ev": {"mean": 10.5, "standard_deviation": 1.36, "sites": 6}}], "film": {"cells": 6, "atoms_in_a_cell": {"N": 44, "O": 22, "Si": 44}, "atoms_of_all_its_cells_by_number_of_bonds_in_r2scan": {"N": {"2": 3, "3": 257, "4": 4}, "O": {"2": 128, "3": 4}, "Si": {"4": 259, "5": 5}}, "density_in_r2scan_rvv10_g_per_cm3": 2.84, "static_dielectric_constant_in_r2scan": 6.31, "electronic_dielectric_constant_in_r2scan": 3.33, "gap_in_hse06_ev": 4.68, "gap_in_r2scan_ev": 3.73, "cells_found_to_trap_one_hole_stably_with_nothing_added_in_hse06": "6 of 6", "level_of_that_hole_above_valence_edge_in_hse06_ev": {"mean": 0.44, "standard_deviation": 0.3, "sites": 6}, "cells_found_to_trap_one_electron_stably_with_nothing_added_in_hse06": "6 of 6", "level_of_that_electron_above_valence_edge_in_hse06_ev": {"mean": 3.75, "standard_deviation": 0.5, "sites": 6}}, "run_times": ["a batch of r²SCAN relaxations in our DFT code, 128 runs (110 atoms): 11 to 897 s each on 16 vCPUs (AMD EPYC).", "a batch of r²SCAN single points in our DFT code, 6 runs (110 atoms): 8 to 13 s each on 16 vCPUs (AMD EPYC).", "a batch of HSE06 relaxations in our DFT code, 42 runs (110 atoms): 53 to 942 s each on 16 vCPUs (AMD EPYC, Intel Xeon).", "a batch of HSE06 single points in our DFT code, 12 runs (110 atoms): 23 to 1,067 s each on 16 vCPUs (AMD EPYC)."]}